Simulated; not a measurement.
{"formula": "CaLa3Ag4", "space_group": "P4/mmm", "property": "electric field gradients and quadrupole couplings", "method": {"name": "r²SCAN", "program": "dft", "known_error": "In our tests on 74 crystals, 83 quadrupole couplings of various elements lay typically 10% from the measured ones, and within 25% four times in five, though small ones can be far off."}, "caution": "Some of these results are doubtful; see the notes after them.", "structure": {"cell": {"a": 5.373, "c": 7.503}, "sites": [["Ca", "1a", 0, 0, 0], ["La", "1b", 0, 0, 0.5], ["La", "1c", 0.5, 0.5, 0], ["La", "1d", 0.5, 0.5, 0.5], ["Ag", "4i", 0, 0.5, 0.2476]], "relaxed_in": "r²SCAN", "starting_structure": "a calculated one from the Alexandria database"}, "values": {"sites": null}, "ground_state": {"method": "r²SCAN", "program": "dft", "energy_above_hull_meV_per_atom": 11, "magnetic_order": "none"}, "notes_on_the_results": {"notes": ["The gradients are for atoms at rest. Vzz is the tensor's principal value of largest size, in 10²¹ V/m², and η its asymmetry. C_Q is the size of eQVzz/h, for ¹³⁹La, which has spin 7/2 and Q = +206 mb (Stone, IAEA, INDC(NDS)-0833, 2021). A site's number counts its element's sites in the structure's order. None is given as a value, since a gradient at La didn't settle.", "At La1, Vzz = −2.43 along c and η = 0, so ¹³⁹La has C_Q = 12.1 MHz and its highest NQR line at 2.59 MHz.", "At La2, Vzz = +3.58 along c and η = 0, so ¹³⁹La has C_Q = 17.8 MHz and its highest NQR line at 3.82 MHz.", "The gradient at La3 didn't settle, since its Vzz of about −0.14 changes by 0.09 on a coarser mesh of k-points.", "Vzz at other sites: Ca +0.29, Ag +0.65.", "At another element's site that isn't called unsure, a coarser mesh of k-points may change the gradient by up to a quarter, or by 0.04 × 10²¹ V/m² where it is small."]}, "run_times": {"this_property": ["r²SCAN single point with electric field gradients (8 atoms, 1,792 k-points): 17 s on 16 vCPUs (AMD EPYC).", "r²SCAN single point with electric field gradients (8 atoms, 864 k-points): 39 s on 4 vCPUs (AMD EPYC).", "Together these used 7.1 vCPU-minutes."]}}